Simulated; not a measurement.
{"formula": "Ba2AmSbO6", "space_group": "R-3", "property": "magnetic ordering temperature, exchange couplings and magnons", "method": {"name": "r²SCAN fit to collinear orders' energies, with a classical Monte Carlo", "program": "The DFT code and UppASD 6.0.2", "known_error": "Our tests had too few crystals with such spins to give its error."}, "notes": ["The couplings are from the energies of collinear orders, with the relaxed crystal held. 12 runs were made, in cells of up to 40 atoms. The k-meshes have 32 to 75 points.", "The Curie–Weiss temperature is much rougher than an ordering temperature, and can have the wrong sign where couplings compete.", "With the same couplings, quantum spins S would have mean-field and Curie–Weiss temperatures (S + 1)/S times as large as these classical ones.", "The remaining notes are on the crystal's structure and ground state.", "Nearly all the compounds of Am from which the hull is built are copies of like elements' compounds, so a missing competing phase is likelier than usual.", "A partly filled 5f shell has several states in r²SCAN, and a calculation can end in one that is up to 0.1 eV per atom above the lowest, with another gap and another ranking of the magnetic orders. In our tests against measurement, r²SCAN bound trivalent americium too weakly, by about 0.8 eV for each Am atom, and tetravalent by 0.4. So it can make americium divalent where it really isn't.", "The ground state's moments on americium are the spins alone, without the orbital moments that spin–orbit coupling brings. In trivalent americium, the usual kind, the orbital moment cancels the spin, so americium may really have no moment.", "r²SCAN puts the filled 5f levels of americium too high and the empty ones too low, so the real gap may be much wider than r²SCAN's, as it was by 1.5 to 2 eV in our tests of three dioxides.", "The ground state's two gaps alone don't show whether spin–orbit coupling has inverted the bands.", "With spin–orbit coupling a gap in r²SCAN is usually too narrow, unless the bands are inverted, so it needn't be nearer the real one than the gap without.", "r²SCAN can choose the wrong magnetic order, or give one to a crystal that really has none."], "values": {"curie_temperature_K": null}, "structure": {"cell": {"a": 6.087, "c": 14.668}, "sites": [["Ba", "6c", 0, 0, 0.2513], ["Am", "3a", 0, 0, 0], ["Sb", "3b", 0, 0, 0.5], ["O", "18f", 0.0266, 0.4715, 0.245]], "relaxed_in": "r²SCAN", "starting_structure": "a guess, made by putting other elements into another crystal's structure, with its cell estimated from like compounds, by learned potentials and a fit to DFT's volumes"}, "ground_state": {"method": "r²SCAN", "program": "dft", "energy_above_hull_meV_per_atom": 0, "magnetic_order": "ferromagnetic"}, "notes_on_the_results": {"notes": ["Because of the f moments of Am, none of the figures below is given as a value.", "They are fitted to E = −Σ J e·e over pairs of unit vectors, so a positive J favours parallel spins. There are 3 couplings, out to 8.6 Å, which take in those of longer bonds. Of the couplings, 1 is too small to tell from none, and taken as none. The fit misses the energies by 0.04 meV per spin, where those energies span 6.7 meV per spin. The spins are Am 6.0 μB, by the orders' net moments. Spin–orbit coupling is left out, and the functional describes the f moments of Am badly, so what follows may be far from the truth.", "The chief couplings in meV, each with the first atom's number of such neighbours: Am–Am +1.10 (6 at 6.02 Å), −0.28 (6 at 6.09 Å).", "All of one atom's couplings add up to: Am +4.94 meV.", "In the model this order is stable against every small turn, so no spiral, canting or other order lies lower.", "In a classical Monte Carlo (UppASD) it orders at 11 K, against 19 K in mean field. The Curie–Weiss temperature is +19 K for these classical spins.", "Magnons, by UppASD's linear spin-wave theory without anisotropy: their band is 4.4 meV wide, and the stiffness D of ħω = Dq² is 4.1 meV Å², the geometric mean of three principal values that run from 1.6 to 26. That is an exchange stiffness A of 0.06 pJ/m."]}, "run_times": {"this_property": ["r²SCAN single point, 12 runs (spin-polarised): from 10 s (20 atoms, 64 k-points) to 5.8 min (40 atoms, 36 k-points) on 16 vCPUs, summing to 22 min.", "UppASD, classical Heisenberg Monte Carlo temperature scan with the model's ground state and spin waves (1 spin and 6 couplings per cell, supercells of some thousands of spins): 14 s on 16 vCPUs (Intel Xeon).", "Together these used 6.0 vCPU-hours."]}}